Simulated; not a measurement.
{"formula": "Na2CO3", "space_group": "P6_3/mmc", "property": "Bader charges", "method": {"name": "r²SCAN, with Bader's analysis of the density", "program": "our DFT code", "known_error": "In our tests on over 100 crystals, our DFT code's and VASP's mean charges of an element differed by 0.01 e in the median, and by about 0.3 e at most, in perchlorates, where our DFT code's match a calculation with all the electrons."}, "notes": ["A Bader charge is not an oxidation state: in a salt it's usually smaller, and in an alloy it also counts how the atoms share the space.", "Our own script averages the atoms' charges, and gives any maximum of the density on a bond between two like atoms of a non-metal or metalloid to those atoms.", "The remaining notes are on the crystal's structure and ground state.", "A real form can lie above another if it is made at high pressure or temperature. DFT can also misrank two forms, as r²SCAN puts rutile above anatase, and hcp Co above bcc.", "The gap in r²SCAN is typically 20 to 30% too narrow, by our tests."], "structure": {"cell": {"a": 5.216, "c": 6.132}, "sites": [["Na", "2a", 0, 0, 0], ["Na", "2c", "1/3", "2/3", 0.25], ["C", "2d", "1/3", "2/3", 0.75], ["O", "6h", 0.809, 0.618, 0.25]], "relaxed_in": "r²SCAN", "starting_structure": "a calculated one from the Materials Project"}, "values": {"mean_charges_e": {"Na": 0.9, "C": 2.33, "O": -1.38}, "mean_basin_volumes_Å3": {"Na": 8.7, "C": 3.4, "O": 17.1}}, "ground_state": {"method": "r²SCAN", "program": "our DFT code", "energy_above_hull_meV_per_atom": 27, "magnetic_order": "none"}, "notes_on_the_results": {"notes": ["The remaining notes are on the crystal's structure and ground state.", "The crystal lies 27 meV per atom above another structure of this formula, one built by analogy with a form of K₂CO₃, in space group P2_1/c."]}, "run_times": {"this_property": ["Our DFT code, r²SCAN single point with Bader charges (12 atoms, 294 k-points): 8 s on 4 vCPUs (AMD EPYC)."]}}